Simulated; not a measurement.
{"material": "amorphous SiO₂/largely crystalline HfO₂ with an oxide layer of 50% Ta and 50% W, at 3.6×10¹⁴ cations/cm²", "family": "thinner and thicker dipole layers between amorphous silica and largely crystalline hafnia", "design": {"dopant": "W", "codopant": "Ta", "share": 50, "cations": 4}, "added_cations_1e14_per_cm2": {"Ta": 1.81, "W": 1.81}, "method": "Learned potentials made this structure. NEP89 quenched the two films, and PET-MAD relaxed them, and then, with every mass set to 25 u, melted the middle of the stack at 5000 K, held it at 3200 K for 4.5 ps, cooled it to 1400 K in 9 ps and then to 100 K, and relaxed it. r²SCAN at 500 eV (PAW, Γ point, dipole correction) then relaxed it for up to 12 steps, towards 0.12 eV/Å. Atoms tagged 0 stayed where the potentials put them, and those tagged 2 moved as one body. The undoped stacks' and crystalline oxides' values were calculated beforehand in the DFT code, with the same PAW files. A threshold shift is the vacuum step of a blank, which is the same stack with a layer of HfO₂, less this stack's. The blank's layer has as many cations as this one. What HSE06 adds to the blank is taken from a blank with eight. No cell was tested for whether bonds still join the silica to the hafnia.", "check_against_measurements": "At this dose the method failed its check. With La, Al and Y, mean shifts from the blank were 0.165 V off, where predicting no shift gives 0.166, though the three came out in the measured order. From the stack with no layer, which wasn't the check's zero, they were 0.05 V off. The measured values were interpolated or scaled from other doses, and the other elements and quantities are unchecked at this one. Measured with Ta alone, in other stacks: about +0.1 V from a cap of unknown dose (Sato et al., VLSI Symposium 2008). No measured shift was compared for W.", "limits": "There is no silicon channel, gate metal or fixed charge, and the layer was put at the interface by hand. The potentials have no explicit long-range electrostatics. PET-MAD's energies favour large dipoles more than r²SCAN's do, so it probably exaggerates differences between layers. The slab's free faces can set its gap. The melt's height is fixed by an assumed volume for each oxide, which the added thickness mostly repeats.", "note": "This is one small glass. Its step scatters from glass to glass by 0.6 to 1.2 V, depending on the layer, so only the mean of many is a prediction. A state's shares are as the DFT code divides it among the atoms, and another division would give other shares.", "zero_of_the_shifts": "The blank only adds HfO₂ to HfO₂, which should shift nothing, yet its vacuum step lies 0.21 ± 0.05 V from that of the stack with no layer, for an unknown cause. So the zero of these shifts is unsure by about that much, and those from the blank were mostly more negative than the measured ones. This layer's mean shift is negative from the blank and positive from the stack with no layer, so the calculation doesn't show which way it moves a threshold.", "threshold_shift_of_all_cells_V": {"mean": -0.165, "standard_error": 0.078, "cells": 126, "mean_from_the_stack_with_no_layer": 0.047}, "r2SCAN": {"vacuum_step_hafnia_less_silica_eV": -0.983, "slab_gap_eV": 3.038, "highest_filled_state_shares": {"O": 0.95, "Si": 0.0, "Hf": 0.05, "W": 0.0, "Ta": 0.0}, "lowest_empty_state_shares": {"O": 0.36, "Si": 0.01, "Hf": 0.02, "W": 0.47, "Ta": 0.14}, "threshold_shift_V": -0.419, "largest_force_left_eV_per_angstrom": 0.109, "dopants": {"Ta": {"effective_coordination_number": 4.82, "oxygen_bond_angstrom": 1.913, "share_of_its_oxygens_on_Si": 0.22, "share_of_its_oxygens_on_Hf": 0.44}, "W": {"effective_coordination_number": 4.57, "oxygen_bond_angstrom": 1.834, "share_of_its_oxygens_on_Si": 0.1, "share_of_its_oxygens_on_Hf": 0.7}}, "Si_O_Si_bridges": 46, "oxygens_on_one_Si": 4, "O_O_bonds": 0}, "structure_from_the_learned_potentials": {"cell_angstrom": [10.5, 10.5, 28.0], "elements": "O O O Si O Si Si Si Si O O O Si O O Si O O Si O Si O O Si O Si O Si O Si O O O O O Si O O Si O Si O O O O O O Si O O O O O O O Si O Si Si Si Si O Si O O O O O Si O O O O Hf O Hf Hf O O O O O O O O O Hf Hf O O O Hf O Hf O O O O Hf O Hf O O O Hf O Hf Hf O O O O Hf Hf Hf O Hf Hf O Hf O O O Hf Hf Hf O O O Hf O Hf O O O O O O O O Hf O O O W O O Ta O O W O O O O O Ta O O", "tags": "101001111001011111000011000010001111110101010010000100011110101101010100221221221222211121211122222122112111212212211112111122121221112121111222111111111111111", "positions_angstrom": [[2.74, 5.183, 10.105], [8.64, 5.703, 7.334], [2.278, 9.821, 8.951], [5.654, 4.928, 6.524], [6.681, 10.021, 8.634], [5.976, 0.935, 8.898], [10.316, 3.497, 11.369], [2.754, 6.4, 11.196], [1.544, 4.782, 9.07], [6.353, 4.644, 7.971], [8.553, 8.902, 7.216], [0.962, 2.6, 12.041], [1.719, 0.686, 8.315], [9.251, 2.337, 10.895], [7.862, 6.141, 11.518], [9.378, 10.024, 11.346], [4.671, 0.752, 9.84], [0.405, 10.489, 11.484], [2.967, 1.622, 5.746], [2.766, 3.223, 5.435], [8.082, 9.222, 8.713], [2.188, 3.916, 7.804], [7.966, 7.758, 9.412], [1.343, 1.263, 11.196], [8.873, 7.211, 5.187], [7.969, 4.474, 8.181], [9.904, 9.843, 5.175], [2.728, 4.519, 6.389], [9.535, 4.439, 12.445], [0.227, 0.651, 5.716], [0.451, 7.987, 6.556], [4.494, 1.259, 5.253], [7.11, 3.578, 11.844], [8.968, 10.138, 9.756], [8.202, 4.28, 9.718], [2.93, 8.368, 9.113], [1.36, 1.6, 9.596], [6.492, 8.314, 11.424], [8.563, 2.838, 5.793], [2.808, 0.986, 11.713], [8.208, 5.837, 5.763], [6.927, 1.89, 9.761], [2.876, 1.287, 7.34], [5.184, 1.3, 12.448], [8.455, 3.114, 7.407], [5.592, 3.574, 5.659], [1.94, 6.16, 12.544], [9.53, 8.482, 6.002], [0.432, 0.506, 7.332], [6.58, 5.996, 5.716], [1.726, 0.815, 5.054], [2.163, 7.684, 10.372], [4.114, 5.325, 6.65], [0.811, 6.047, 8.343], [7.326, 1.817, 5.378], [7.903, 7.633, 11.028], [4.278, 9.432, 11.802], [4.267, 0.483, 11.384], [4.938, 8.165, 11.064], [1.43, 6.865, 7.091], [7.797, 2.927, 10.546], [1.761, 5.754, 5.94], [7.94, 4.853, 12.443], [0.387, 4.198, 10.031], [8.563, 4.352, 5.107], [4.309, 6.769, 11.592], [5.712, 1.647, 7.491], [4.521, 8.321, 9.485], [5.797, 2.002, 5.92], [9.144, 8.437, 11.69], [2.737, 7.598, 7.721], [9.898, 2.016, 5.412], [8.257, 3.02, 21.133], [9.73, 10.019, 22.517], [9.976, 1.152, 18.639], [9.732, 3.019, 22.517], [1.893, 8.268, 21.414], [1.728, 3.094, 17.074], [0.526, 4.767, 22.885], [3.006, 6.518, 21.13], [4.366, 4.442, 18.125], [5.727, 6.52, 20.936], [8.585, 1.27, 22.946], [3.334, 4.769, 22.944], [8.255, 6.522, 21.134], [10.439, 10.139, 14.47], [0.784, 2.867, 18.777], [0.198, 8.62, 15.682], [0.526, 8.269, 22.888], [1.936, 8.447, 14.651], [5.726, 10.019, 20.936], [0.819, 10.053, 18.754], [1.685, 4.675, 19.341], [5.836, 6.408, 18.681], [0.48, 3.018, 20.929], [5.774, 1.268, 22.893], [3.008, 3.019, 21.129], [8.586, 8.271, 22.946], [4.48, 3.018, 22.52], [1.881, 1.192, 19.294], [7.143, 1.27, 21.421], [3.333, 1.27, 22.943], [1.905, 9.481, 16.898], [9.948, 9.24, 17.517], [7.145, 4.77, 21.42], [7.086, 1.444, 19.288], [2.275, 6.494, 18.734], [8.016, 8.285, 17.373], [0.477, 10.018, 20.93], [6.83, 8.272, 19.188], [0.478, 6.519, 20.931], [8.586, 4.772, 22.945], [5.765, 10.305, 18.736], [7.141, 8.27, 21.423], [1.895, 4.767, 21.414], [5.311, 4.821, 15.742], [2.062, 6.378, 14.497], [10.147, 5.316, 16.752], [6.711, 6.861, 16.999], [4.477, 10.018, 22.52], [0.106, 6.594, 15.049], [3.873, 7.318, 15.535], [6.817, 4.752, 19.328], [3.429, 3.731, 16.368], [1.894, 1.269, 21.414], [9.731, 6.519, 22.517], [9.621, 3.586, 17.867], [5.775, 4.768, 22.89], [6.832, 3.039, 17.079], [4.478, 6.518, 22.52], [5.729, 3.018, 20.936], [5.65, 3.08, 18.832], [4.632, 9.469, 17.174], [1.648, 6.085, 16.932], [3.333, 8.269, 22.942], [1.627, 8.285, 19.324], [0.525, 1.27, 22.885], [4.053, 7.162, 18.541], [7.346, 10.295, 17.47], [4.286, 2.124, 15.584], [8.383, 1.701, 17.596], [3.005, 10.019, 21.13], [8.254, 10.02, 21.133], [5.773, 8.269, 22.895], [3.442, 9.006, 15.882], [7.155, 5.171, 13.801], [3.959, 10.168, 14.592], [5.265, 1.14, 14.321], [4.629, 1.382, 18.561], [6.602, 10.452, 14.704], [6.863, 4.123, 15.357], [6.617, 2.617, 14.397], [2.678, 4.571, 14.819], [8.56, 4.626, 15.768], [8.766, 1.383, 15.653], [8.554, 8.729, 15.373], [8.59, 10.466, 14.456], [8.503, 0.246, 12.547], [9.36, 6.753, 17.667]]}, "structure_after_r2SCAN": {"cell_angstrom": [10.5, 10.5, 28.0], "elements": "O O O Si O Si Si Si Si O O O Si O O Si O O Si O Si O O Si O Si O Si O Si O O O O O Si O O Si O Si O O O O O O Si O O O O O O O Si O Si Si Si Si O Si O O O O O Si O O O O Hf O Hf Hf O O O O O O O O O Hf Hf O O O Hf O Hf O O O O Hf O Hf O O O Hf O Hf Hf O O O O Hf Hf Hf O Hf Hf O Hf O O O Hf Hf Hf O O O Hf O Hf O O O O O O O O Hf O O O W O O Ta O O W O O O O O Ta O O", "tags": "101001111001011111000011000010001111110101010010000100011110101101010100221221221222211121211122222122112111212212211112111122121221112121111222111111111111111", "positions_angstrom": [[2.788, 5.168, 10.07], [8.64, 5.703, 7.334], [2.257, 9.806, 8.943], [5.654, 4.928, 6.524], [6.681, 10.021, 8.634], [5.989, 0.947, 8.908], [10.348, 3.451, 11.334], [2.905, 6.362, 11.173], [1.565, 4.785, 9.063], [6.353, 4.644, 7.971], [8.553, 8.902, 7.216], [0.962, 2.54, 12.04], [1.719, 0.686, 8.315], [9.247, 2.324, 10.878], [7.777, 6.173, 11.616], [9.516, 9.942, 11.339], [4.724, 0.755, 9.902], [0.558, 10.4, 11.398], [2.967, 1.622, 5.746], [2.766, 3.223, 5.435], [8.082, 9.222, 8.713], [2.188, 3.916, 7.804], [7.983, 7.736, 9.394], [1.444, 1.234, 11.205], [8.873, 7.211, 5.187], [7.969, 4.474, 8.181], [9.904, 9.843, 5.175], [2.728, 4.519, 6.389], [9.602, 4.461, 12.361], [0.227, 0.651, 5.716], [0.451, 7.987, 6.556], [4.494, 1.259, 5.253], [7.142, 3.605, 11.861], [8.986, 10.107, 9.781], [8.216, 4.311, 9.72], [2.952, 8.372, 9.11], [1.437, 1.603, 9.61], [6.563, 8.425, 11.364], [8.563, 2.838, 5.793], [2.913, 1.047, 11.776], [8.208, 5.837, 5.763], [6.938, 1.93, 9.744], [2.876, 1.287, 7.34], [5.369, 1.146, 12.53], [8.455, 3.114, 7.407], [5.592, 3.574, 5.659], [2.245, 6.06, 12.593], [9.53, 8.482, 6.002], [0.432, 0.506, 7.332], [6.58, 5.996, 5.716], [1.726, 0.815, 5.054], [2.256, 7.654, 10.398], [4.114, 5.325, 6.65], [0.811, 6.047, 8.343], [7.326, 1.817, 5.378], [7.934, 7.623, 11.014], [4.277, 9.394, 11.787], [4.35, 0.467, 11.455], [5.014, 8.196, 10.998], [1.43, 6.865, 7.091], [7.806, 2.955, 10.547], [1.761, 5.754, 5.94], [8.013, 4.85, 12.472], [0.431, 4.154, 10.008], [8.563, 4.352, 5.107], [4.479, 6.742, 11.465], [5.712, 1.647, 7.491], [4.553, 8.378, 9.433], [5.797, 2.002, 5.92], [9.243, 8.351, 11.638], [2.737, 7.598, 7.721], [9.898, 2.016, 5.412], [8.8, 2.76, 21.258], [10.274, 9.76, 22.642], [10.504, 0.91, 18.729], [10.276, 2.76, 22.642], [2.437, 8.009, 21.539], [2.24, 2.814, 17.176], [1.07, 4.508, 23.01], [3.55, 6.259, 21.255], [4.859, 4.136, 18.247], [6.271, 6.261, 21.061], [9.129, 1.011, 23.071], [3.878, 4.51, 23.069], [8.798, 6.263, 21.259], [10.845, 9.888, 14.477], [1.306, 2.615, 18.888], [0.666, 8.435, 15.761], [1.069, 8.01, 23.013], [2.411, 8.258, 14.759], [6.27, 9.76, 21.062], [1.339, 9.801, 18.866], [2.22, 4.404, 19.469], [6.361, 6.157, 18.814], [1.023, 2.759, 21.054], [6.318, 1.009, 23.018], [3.552, 2.76, 21.254], [9.129, 8.012, 23.071], [5.024, 2.758, 22.645], [2.397, 0.935, 19.414], [7.687, 1.011, 21.546], [3.877, 1.01, 23.068], [2.394, 9.262, 17.003], [10.447, 8.996, 17.63], [7.689, 4.511, 21.545], [7.634, 1.201, 19.403], [2.761, 6.235, 18.858], [8.518, 8.044, 17.483], [1.021, 9.758, 21.056], [7.364, 8.016, 19.312], [1.021, 6.26, 21.056], [9.13, 4.512, 23.07], [6.293, 10.052, 18.866], [7.685, 8.011, 21.548], [2.439, 4.508, 21.539], [5.803, 4.588, 15.924], [2.532, 6.204, 14.541], [10.633, 5.071, 16.836], [7.221, 6.617, 17.127], [5.021, 9.759, 22.646], [0.606, 6.402, 15.172], [4.359, 7.101, 15.584], [7.334, 4.491, 19.448], [3.888, 3.563, 16.464], [2.438, 1.01, 21.539], [10.274, 6.26, 22.642], [10.146, 3.34, 17.946], [6.318, 4.509, 23.015], [7.345, 2.804, 17.176], [5.022, 6.258, 22.645], [6.273, 2.759, 21.061], [6.167, 2.824, 18.951], [5.129, 9.198, 17.308], [2.154, 5.787, 17.06], [3.876, 8.01, 23.067], [2.169, 8.047, 19.445], [1.069, 1.011, 23.01], [4.556, 6.844, 18.637], [7.844, 10.054, 17.579], [4.729, 1.938, 15.671], [8.9, 1.468, 17.709], [3.549, 9.76, 21.255], [8.798, 9.761, 21.258], [6.317, 8.01, 23.02], [3.947, 8.781, 16.002], [7.459, 5.052, 13.953], [4.432, 9.956, 14.721], [5.675, 0.975, 14.387], [5.164, 1.11, 18.719], [7.016, 10.284, 14.788], [7.338, 3.9, 15.462], [7.076, 2.428, 14.442], [3.175, 4.411, 14.88], [9.057, 4.393, 15.797], [9.25, 1.149, 15.754], [8.995, 8.53, 15.487], [8.999, 10.261, 14.547], [8.8, 0.138, 12.648], [9.868, 6.506, 17.758]]}, "run_times": ["melt and quench of 2 cells with the learned potential PET-MAD, 64 runs (159 atoms): 2,509 to 5,052 s each on 4 vCPUs (AMD EPYC, Intel Xeon).", "r²SCAN relaxation, 128 runs (159 atoms): 104 to 680 s each on 16 vCPUs (AMD EPYC, Intel Xeon).", "HSE06 single point, 4 runs (159 atoms): 399 to 726 s each on 16 vCPUs (AMD EPYC)."]}